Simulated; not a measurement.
{"formula": "NaSrRhH6", "space_group": "F-43m", "property": "lattice thermal conductivity", "of": {"temperature_K": 300}, "method": {"name": "the phonons' Boltzmann equation with three-phonon, four-phonon and isotope scattering, and wave-like tunnelling between branches, on forces from r²SCAN", "program": "The DFT code, and phono3py 4.13, with our own scripts for the force constants, the four-phonon rates and the isotopes' scattering", "known_error": "In our test of r²SCAN near 300 K on 44 crystals that are bonded in three dimensions, it lay typically 13% above single crystals' measured values and 50% above polycrystals', and one in ten was off by a factor of 2. None of those was a metal or a magnet, or held hydrogen. Our first tests had four-phonon rates from the quartic constants alone. With this record's method, on r²SCAN's or r²SCAN+rVV10's forces from the DFT code, 68 crystals' conductivities near 300 K lay a median of 12% above their measured values, and missed them by a factor of 1.3 on average. Most of those have no molecular ion."}, "notes": ["The crystal is taken as perfectly ordered, and any mixing of its elements on one kind of site, as in a solid solution, would usually lower the conductivity, and greatly if their masses differ widely.", "The conductivity is a mean over directions, for the perfect lattice as it is at 0 K, whether or not that survives to this temperature.", "The force constants were fitted to the forces in 72 randomly displaced supercells, with Born charges found by perturbation theory with r²SCAN.", "The strongest bonds set the cubic forces' share, which says little of a loosely held atom.", "The carriers' medians are weighted by the heat that each mode carries, and that of the free path needn't be the product of the other two. These medians follow whichever modes still carry the heat, so more scattering can raise them.", "Branches are counted from the lowest at each wavevector.", "The phonons' mesh has 1,331 wavevectors, and a listed mode's share of the heat is that of all its equivalent wavevectors together. The modes nearest Γ also stand for the longer waves that the mesh misses, so their shares, and those of the lowest frequencies, depend on the mesh. The four-phonon rates are sampled at random, so the lifetime and share of a mode that is scattered mostly that way can be far off.", "Tunnelling between branches is in the conductivity, and is left out of the shares of the heat and of the medians.", "Hydrogen's zero-point motion is large, and its effect on the force constants is left out. In our test, r²SCAN gave LiH 1.5 times its measured conductivity, and NaH 3 times a pressed pellet's.", "Wavevectors q are in the reciprocal axes of the conventional cell.", "The remaining notes are on the crystal's structure and ground state.", "The gap in r²SCAN is typically 20 to 30% too narrow, by our tests."], "values": {"conductivity_W_per_m_K": 4.0, "isotopically_pure_conductivity_W_per_m_K": 4.0, "conductivity_in_100_nm_grains_W_per_m_K": 2.9, "frequency_below_which_heat_is_carried_in_100_nm_grains_cm-1": {"50%": 73, "90%": 134}, "percent_of_heat_by_the_lowest_three_branches_in_100_nm_grains": 88, "lattice_thermal_diffusivity_mm2_per_s": 2.2, "isochoric_heat_capacity_MJ_per_m3_K": 1.81, "heat_carriers": {"median_free_path_nm": null, "median_speed_km_per_s": 2.6, "median_lifetime_ps": null, "percent_of_heat_capacity_that_carries_half_the_heat": null}, "frequency_below_which_heat_is_carried_cm-1": {"50%": 59, "90%": 118}, "percent_of_heat_by_frequency_cm-1": {"0 to 20": 7, "20 to 40": 28, "40 to 60": 16, "60 to 80": 16, "80 to 100": 17, "100 to 120": 7, "120 to 140": 4, "140 to 160": 3, "over 160": 3}, "percent_of_heat_by_branch": {"1": 23, "2": 27, "3": 41, "4": 1, "5": 1, "6": 2, "7 to 27": 4}, "modes_that_carry_the_most_heat": [{"branch": 3, "at": "q = (1/11, 1/11, 1/11)", "equivalent_wavevectors": 8, "frequency_cm-1": 32, "speed_km_per_s": 4.5, "lifetime_ps": null, "percent_of_heat": null}, {"branch": 3, "at": "q = (2/11, 0, 0)", "equivalent_wavevectors": 6, "frequency_cm-1": 37, "speed_km_per_s": 4.4, "lifetime_ps": null, "percent_of_heat": null}, {"branch": 1, "at": "q = (2/11, 2/11, 0)", "equivalent_wavevectors": 12, "frequency_cm-1": 31, "speed_km_per_s": 2.6, "lifetime_ps": null, "percent_of_heat": null}, {"branch": 2, "at": "q = (1/11, 1/11, 1/11)", "equivalent_wavevectors": 8, "frequency_cm-1": 19, "speed_km_per_s": 2.6, "lifetime_ps": null, "percent_of_heat": null}, {"branch": 1, "at": "q = (1/11, 1/11, 1/11)", "equivalent_wavevectors": 8, "frequency_cm-1": 19, "speed_km_per_s": 2.6, "lifetime_ps": null, "percent_of_heat": null}, {"branch": 3, "at": "q = (3/11, 1/11, 1/11)", "equivalent_wavevectors": 24, "frequency_cm-1": 59, "speed_km_per_s": 4.1, "lifetime_ps": null, "percent_of_heat": null}, {"branch": 2, "at": "q = (3/11, 1/11, 1/11)", "equivalent_wavevectors": 24, "frequency_cm-1": 36, "speed_km_per_s": 2.6, "lifetime_ps": null, "percent_of_heat": null}, {"branch": 3, "at": "q = (5/11, 3/11, 1/11)", "equivalent_wavevectors": 48, "frequency_cm-1": 96, "speed_km_per_s": 2.8, "lifetime_ps": null, "percent_of_heat": null}], "heat_capacity_weighted_anharmonic_linewidth_percent_of_frequency": 1.9, "cubic_forces_at_classical_thermal_displacements_percent_of_harmonic": 19, "four_phonon_percent_of_heat_carrying_phonons_scattering": 16, "tunnelling_percent_of_conductivity": 4}, "structure": {"cell": {"a": 7.435}, "sites": [["Na", "4a", 0, 0, 0], ["Sr", "4b", 0.5, 0.5, 0.5], ["Rh", "4c", 0.25, 0.25, 0.25], ["H", "24g", 0.0272, 0.25, 0.25]], "relaxed_in": "r²SCAN", "starting_structure": "a calculated one, made by putting other elements into a structure from the Materials Project or the Crystallography Open Database and relaxing it with the learned potential PET-OMat"}, "ground_state": {"method": "r²SCAN", "program": "dft", "energy_above_hull_meV_per_atom": 0, "magnetic_order": "none"}, "notes_on_the_results": {"notes": ["The isotopes' scattering is by Tamura's formula, with each atom's density of modes from our own sum over 37,037 wavevectors, in place of phono3py's widths.", "The four-phonon rates are our own sum of the golden rule. Beside the quartic constants, their amplitude has the cubic ones in second order, which cancel much of the quartic term where stiff bonds swing. Here four-phonon scattering still gives much of the mean linewidth. Small errors in the fitted constants can spoil that cancellation, so the linewidth may be too high, and the conductivity too low.", "Resonances, which the three-phonon rates already count, are subtracted from the four-phonon ones, and a rate that then falls below zero is set to zero.", "In a piezoelectric crystal single modes' lifetimes are sensitive to the dynamical quadrupoles, which are left out. So the listed modes have no lifetimes or shares of the heat, and only the speed is given for the carriers.", "The conductivity would be 43% higher without four-phonon scattering, and 3% lower in the relaxation-time approximation. The rise without four-phonon scattering is more than those collisions' share suggests, partly since it rests on modes with little other scattering, which are sampled coarsely.", "Our own correction for the longest sound waves, which phono3py's mesh samples poorly, gives 11% of the conductivity.", "The grains' walls are taken to scatter every phonon. The conductivity in grains includes 0.15 W/(m K) of tunnelling, which was calculated again with the walls' scattering added to the modes' widths.", "Tunnelling isn't calculated again for the mean values without four-phonon scattering and with one isotope of each element, but is held at 0.15 W/(m K).", "By the fitted force constants, the lowest optical mode at Γ is 142 cm⁻¹, with 78% of its kinetic energy on Na and 21% on Rh; and the lowest mode of the waves that double the cell, at L, is 71 cm⁻¹, moving the atoms mostly across the wavevector, with 52% of its kinetic energy on Rh and 43% on Sr. A mode can be low because its atoms are heavy, so these shares needn't show which atom is held most loosely.", "A separate calculation of its harmonic spectrum, by frozen waves, found no imaginary mode at its own wavevectors."]}, "run_times": {"this_property": ["Drawing of randomly displaced supercells: 1 s on 4 vCPUs (AMD EPYC).", "r²SCAN single point, 44 runs: from 6 s (27 atoms, 24 k-points) to 9 s (45 atoms, 12 k-points) on 4 vCPUs (AMD EPYC), summing to 5.3 min.", "r²SCAN single point, 32 runs: from 3 s to 23 s (both of those: 45 atoms, 16 k-points) on 16 vCPUs, summing to 3.8 min.", "r²SCAN DFPT permittivity and Born charges with their ground state (9 atoms, 5×5×5 k-mesh, further k-points of its own for the field's response): 6 s on 4 vCPUs (AMD EPYC).", "phono3py and our own script, phonon Boltzmann transport with three-phonon scattering and randomly sampled four-phonon processes, after a fit of force constants to given forces (9 atoms, 1,331 three-phonon q-points): 25 min on 16 vCPUs (AMD EPYC).", "Together these used 8.1 vCPU-hours."]}}